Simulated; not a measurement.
{"formula": "K3MnCl5", "space_group": "I4/mcm", "property": "effective masses", "method": {"name": "r²SCAN+U+rVV10 without spin–orbit coupling or phonons, as the bare bands' conductivity masses, averaged over each edge's carriers at 300 K", "program": "The DFT code and BoltzTraP2 26.3.1"}, "notes": ["A carrier's mass is the harmonic mean over directions.", "The distance to the next band is the least at one k-point, among the states within 0.1 eV of the edge.", "The moments are held in their order, which a real crystal may have lost at 300 K. Another order, even of nearly the same energy, can halve or double a heavy mass.", "Values are capped at 50 mₑ. A heavier mass is only rough, and the interpolation's noise can make it far too light.", "These masses can depend strongly on the U, and with the same U two codes differed by a quarter in one of our tests. Real carriers in such a crystal may hop as small polarons, which are left out.", "Coordinates of k are in the reciprocal axes of the conventional cell.", "The remaining notes are on the crystal's structure and ground state.", "In our tests on five chlorides and bromides, the gap in r²SCAN with a U was up to 1.5 eV too narrow.", "r²SCAN+U+rVV10 can choose the wrong magnetic order, or give one to a crystal that really has none."], "caution": "Some of these results are doubtful; see the notes after them.", "structure": {"cell": {"a": 8.268, "c": 14.337}, "sites": [["K", "4a", 0, 0, 0.25], ["K", "8h", 0.1567, 0.6567, 0], ["Mn", "4b", 0, 0.5, 0.25], ["Cl", "4c", 0, 0, 0], ["Cl", "16l", 0.1561, 0.6561, 0.3524]], "relaxed_in": "r²SCAN+U+rVV10 (U = 1.7 eV on Mn)", "starting_structure": "a calculated one from the Alexandria database"}, "values": {"electron_mass_mₑ": "over 50", "electron_masses_by_direction_mₑ": {"in the ab plane": "over 50", "along c": "over 50"}, "electron_density_of_states_mass_mₑ": 16, "effective_density_of_conduction_states_at_300_K_per_cm3": 1.6e+21, "conduction_bottom_at": "Γ", "distance_to_the_next_conduction_band_of_its_spin_eV": 0.02, "hole_mass_mₑ": 17, "hole_masses_by_direction_mₑ": {"in the ab plane": 16, "along c": 21}, "hole_density_of_states_mass_mₑ": 12, "effective_density_of_valence_states_at_300_K_per_cm3": 1.1e+21, "valence_top_at": "zone-boundary point k = (0, 0, 1)", "distance_to_the_next_valence_band_of_its_spin_eV": 0.0}, "ground_state": {"method": "r²SCAN+U+rVV10", "program": "dft", "energy_above_hull_meV_per_atom": 40, "magnetic_order": "antiferromagnetic"}, "notes_on_the_results": {"notes": ["The conduction band comes within 0.02 eV of its bottom at the zone-boundary point k = (0, 0, 1) too.", "Electrons, whose edge lies at Γ: 100 mₑ in the ab plane and 160 along c, with a harmonic mean of 110. Their band comes within 0.02 eV of that edge at the zone-boundary point k = (0, 0, 1), where the gap counts as direct. Their density-of-states mass, with all bands and valleys, is 16.1 mₑ. At the edge's own wavevector, the next band of its spin lies 0.06 eV higher. Among the states within 0.1 eV of the edge, that vertical distance falls to about 0.02 eV.", "HSE06 puts a band edge in another valley, so the masses may differ from these."], "on_the_method": {"known_error": "We have no test on magnets or on bands as narrow as its electrons' and holes', whose masses depend strongly on the functional and the U, and whose real carriers often hop as small polarons."}}, "run_times": {"this_property": ["r²SCAN+U+rVV10 single point with band energies, 5 runs (18 atoms, 75 k-points, spin-polarised): from 25 s (bands at 18 k-points) to 4.7 min (bands at 320 k-points) on 16 vCPUs (Intel Xeon), summing to 11 min.", "BoltzTraP2, band interpolation and Boltzmann transport (18 atoms, 28 bands, 149 irreducible k-points): 7 s on 4 vCPUs (Intel Xeon).", "Together these used 2.9 vCPU-hours."]}}